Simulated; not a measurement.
{"film": "amorphous In–Ga–Zn oxide (In:Ga:Zn = 3:2:1)", "defect": "one added H", "method": "Plane-wave PAW DFT in VASP 6.6.1, with the potentials In_d, Ga_d_GW, Zn, O and H, at 450 eV, in a periodic amorphous cell of about 72 metal atoms, made self-consistent at the one k-point (¼, ¼, ¼). Each run begins with a rough one in PBEsol, which in a charged cell gives a BRMIX warning, as it starts from neutral atoms. Every run is a single point at a structure that r²SCAN relaxed in our DFT code, in a cell that a learned potential had quenched. A defect's structure is a minimum from a search about one site. It needn't be the lowest there, nor its charge the stable one. The cell has one defect for about 100 O, and a uniform background cancels any charge. Its O are matched to the perfect film's by the least movement, which also names any vacant site, and a distance from the defect is from the nearest of that site and its H. r²SCAN and LAK are meta-GGAs, and HSE06 is a screened hybrid. A shift is a core electron's binding energy, as XPS sees it, less its element's mean in the perfect cell. An initial-state shift has no hole, and is that of the depth of r²SCAN's 1s level, for the metals too. A shift with the hole comes from the cost in total energy of taking an electron from one atom's O 1s, In 3d, Ga 2p or Zn 2p shell and out of the cell, while the valence electrons relax, without spin, and the atoms and the other core electrons are held. That cost less the 1s level's depth is set against its mean over eight O, or two atoms of that metal, drawn at random from the perfect cell, and the difference is added to the initial-state shift. A defect's cell is aligned with the perfect one on the levels of the half of the atoms that lie furthest from the defect. The atoms described are any hydroxyl's O, the nearest metal to any H on metal and, where electrons are trapped, the nearby metal or pair of metals whose spheres gain most s electrons in r²SCAN. Beside an H, those must also match the metals that hold the electrons in our DFT code. If that leaves no O or no metal, the most changed one is added, which is that within 4 Å whose 1s level the defect moves most, up or down. In, Ga and Zn count as bonded to O within 2.65, 2.35 and 2.5 Å, and to H within 2.45, 2.2 and 2.25, and H to O within 1.3.", "film's_making": "The film is modelled by 8 cubic, periodic and stoichiometric cells of 174 atoms, with no surface and no hydrogen of their own. A learned potential cooled each from a melt, at 10 K/ps from 1,900 to 700 K, at no pressure. r²SCAN relaxed the cells to zero pressure, though a cube keeps a shear stress of about 1 GPa, and aged them: it put a vacancy (neutral, and +2) or a proton at each O, or a hydride beside each metal atom, relaxed, undid that and relaxed again, and kept any form that was over 0.04 eV lower with no O–O or metal–metal bond. A wider search can still find lower ones. A sputtered or ALD film isn't made so, and its structure may differ.", "known_errors": "An initial-state shift can have the wrong sign beside a defect: in our first 450 or so defects, r²SCAN's hole added 0.4 to 1.0 eV at a hydroxyl, and took 0.3 to 1.0 eV from a metal with trapped electrons, 0.2 ± 0.1 from a hydride's metal and 0.1 ± 0.2 from an O beside a vacancy. Beside a charged defect that was alone, with no free carriers, the shifts would be roughly 0.2 eV higher for each positive charge and lower for each negative one, which can be 100% of them, and that isn't added. The few drawn atoms leave the zero of the shifts with a hole unsure by about 0.04 eV, or 8% of a shift of 0.5 eV. In five defects' cells, a cutoff of 600 eV or four k-points moved r²SCAN's shifts by at most 0.01 eV, or 2% of their mean size. Between gases, such shifts were within about 5% of those of PySCF with all electrons, though each metal had only two or three gases. No larger cell was tried, and no second code has repeated a film.", "lab_check": "Against hydroxyls' measured O 1s shifts in eight crystalline hydroxides and oxyhydroxides, r²SCAN's were 14% (0.16 eV) off on average, mostly too small, which passes our bar of 25%. LAK's and HSE06's were 12% off. In amorphous InGaZnO₄, ZnGa₂O₄ and ZnAl₂O₄, seven separations of O 1s from a metal's line, less the same in that metal's own oxide, were 92% (0.23 eV) off in r²SCAN, which misses that bar, though the sources themselves scatter by 0.1 to 0.3 eV. The shifts of metal–metal bonds in GaSe and InSe had the right sign and were 33% too small, but are too few for a test. No shift at a vacancy or a hydride was checked.", "series": "XPS shifts: added H atoms in amorphous In–Ga–Zn oxide (In:Ga:Zn = 3:2:1)", "cell": {"name": "cell 5, site 73", "atoms_with_no_defect": "In36 Ga24 Zn12 O102", "side_Å": 12.98, "film's_density_g/cm³": 6.15}, "charge": "−1", "hydrogen_is": "H on metal", "atoms_within_4_Å_of_the_defect_or_described_below,_by_their_numbers_in_this_cell,_xyz_in_Å": "H 174: 0.00 0.00 0.00; Ga 42: 1.19 0.88 -0.53; Zn 62: -1.72 0.59 0.06; O 105: -1.64 -1.55 0.39; O 146: 0.51 0.56 2.45; O 142: 0.98 0.82 -2.34; O 93: 2.75 0.37 0.31; O 73: 1.05 2.62 0.04; O 160: -1.90 1.09 -1.81; Ga 37: -0.35 -2.88 0.33; O 167: 1.38 -2.52 0.86; O 97: -1.49 2.44 0.91; Ga 53: 2.35 0.49 2.17; In 1: 0.33 2.71 2.02; Ga 40: -0.58 1.70 -2.89; O 156: 0.11 -3.24 -1.47; Zn 65: 2.23 -2.81 -0.99; O 134: -3.59 0.59 0.89; In 35: -0.70 -0.49 3.82; Ga 43: -3.26 -2.29 -0.02", "about_this_form": ["This form came from a search for H on metal, which usually isn't the lowest at this charge: in r²SCAN a hydroxyl beside a metal–metal bond is often lower."], "atoms": [{"line": "O 1s of atom 156", "is": "the most changed O within 4 Å", "neighbours_(and_how_many_O_each_metal_has)": "Ga at 1.88 Å (4 O), Ga at 1.95 Å (5 O), In at 2.18 Å (6 O), Zn at 2.22 Å (5 O)", "from_the_defect_Å": 3.56, "in_the_perfect_film": "Ga at 1.91 Å (4 O), Ga at 1.91 Å (4 O), In at 2.18 Å (6 O), Zn at 2.30 Å (5 O)", "moved_from_there_Å": 0.12, "initial-state_shift_in_r²SCAN_eV": 0.19, "of_which_the_change_from_the_perfect_film_eV": -0.26, "shift_with_the_hole_eV": {"r²SCAN": 0.25, "LAK": 0.24, "HSE06": 0.25}}, {"line": "Ga 2p of atom 42", "is": "the nearest metal to an H on metal", "neighbours": "O at 1.83, 1.83 and 1.84 Å; H at 1.57 Å; nearest metal Ga at 2.96 Å", "from_the_defect_Å": 1.57, "in_the_perfect_film": "O at 1.81, 1.83, 1.84 and 1.87 Å; nearest metal In at 2.87 Å", "moved_from_there_Å": 1.18, "initial-state_shift_in_r²SCAN_eV": -0.06, "of_which_the_change_from_the_perfect_film_eV": -0.02, "shift_with_the_hole_eV": {"r²SCAN": -0.16, "LAK": -0.2, "HSE06": -0.18}}], "other_atoms_within_4_Å": {"columns": "the atom (and its neighbours), its distance from the defect in Å, its initial-state shift in r²SCAN, and the change in that from the perfect film, in eV", "rows": ["Zn 62 (4 O and 1 H, was 4 O) 1.82 0.14 -0.01", "O 105 (Ga2Zn) 2.29 0.05 -0.24", "O 146 (In2Ga) 2.56 -0.20 -0.17", "O 142 (Ga3) 2.67 0.15 -0.18", "O 93 (InGa2) 2.79 0.29 -0.24", "O 73 (In2Ga) 2.82 -0.39 -0.13", "O 160 (GaZn2) 2.84 -0.18 0.03", "Ga 37 (4 O) 2.92 -0.20 -0.16", "O 167 (InGaZn) 3.00 -0.03 -0.04", "O 97 (In3Zn) 3.00 -0.41 -0.16", "Ga 53 (4 O) 3.23 -0.01 -0.03", "In 1 (6 O) 3.39 0.01 -0.09", "Ga 40 (4 O) 3.40 -0.16 -0.07", "Zn 65 (5 O) 3.73 -0.19 -0.05", "O 134 (In2Zn2) 3.75 -0.03 -0.07", "In 35 (5 O) 3.91 0.00 0.01", "Ga 43 (4 O) 3.98 0.02 -0.04"]}, "initial-state_shifts_in_r²SCAN_of_the_cell's_102_O": {"mean_change_from_the_perfect_film_of_the_10_within_4_Å_eV": -0.15, "greatest_eV": {"here": 0.81, "at_the_same_sites_in_the_perfect_film": 0.63}, "number_over_+0.8_eV": {"here": 1, "at_the_same_sites_in_the_perfect_film": 0}}, "rough_addition_to_the_shifts_beside_the_defect_if_it_were_alone,_with_no_background_or_free_carriers,_as_a_point_charge_in_the_film's_calculated_static_permittivity_eV": -0.18, "mean_seconds_for_one_hole_on_16_vCPUs,_with_the_last_two_starting_from_r²SCAN's_orbitals": {"the start in PBEsol": 234, "r²SCAN": 334, "LAK": 454, "HSE06": 2474}, "run_times": ["r²SCAN ground state, with core levels and field gradients, in VASP, 2 runs (174 to 175 atoms): 596 to 828 s each on 16 vCPUs (AMD EPYC, Intel Xeon).", "single points with a core hole in r²SCAN, then LAK, then HSE06, in VASP, 2 runs (175 atoms): 3,301 to 3,695 s each on 16 vCPUs (Intel Xeon).", "LAK ground state, with core levels and field gradients, in VASP (175 atoms): 962 s on 16 vCPUs (AMD EPYC).", "HSE06 ground state, with core levels and field gradients, in VASP (175 atoms): 2,720 s on 16 vCPUs (Intel Xeon)."]}